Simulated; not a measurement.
{"material": "amorphous SiO₂/largely crystalline HfO₂ with an oxide layer of 50% Na and 50% Ti", "family": "dipole layers between amorphous silica and largely crystalline hafnia", "design": {"dopant": "Ti", "codopant": "Na", "share": 50}, "added_cations_1e14_per_cm2": {"Na": 3.63, "Ti": 3.63}, "method": "Learned potentials made this structure. NEP89 quenched the two films, and PET-MAD relaxed them, and then, with every mass set to 25 u, melted the middle of the stack at 5000 K, held it at 3200 K for 4.5 ps, cooled it to 1400 K in 9 ps and then to 100 K, and relaxed it. r²SCAN at 500 eV (PAW, Γ point, dipole correction) then relaxed it for up to 12 steps, towards 0.12 eV/Å. Atoms tagged 0 stayed where the potentials put them, and those tagged 2 moved as one body. The undoped stacks' and crystalline oxides' values were calculated beforehand in the DFT code, with the same PAW files. A threshold shift is the vacuum step of a blank, which is the same stack with a layer of HfO₂, less this stack's.", "check_against_measurements": "This method missed its check: for six elements, differences between mean shifts were 0.32 V off, where 0.25 was allowed and predicting no change gives 0.44. That supports a large change's direction, and not its size. The other quantities are unchecked. No measured shift was compared for Na. Measured with Ti alone, in other stacks: about +0.25 V for 1 nm of its oxide (Maeng et al., Applied Physics Letters 96, 082905, 2010).", "limits": "There is no silicon channel, gate metal or fixed charge, and the layer was put at the interface by hand. The potentials have no explicit long-range electrostatics. PET-MAD's energies favour large dipoles more than r²SCAN's do, so it probably exaggerates differences between layers. The slab's free faces can set its gap. The melt's height is fixed by an assumed volume for each oxide, which the added thickness mostly repeats.", "note": "This is one small glass. Its step scatters from glass to glass by 0.6 to 1.2 V, depending on the layer, so only the mean of many is a prediction. A state's shares are as the DFT code divides it among the atoms, and another division would give other shares.", "zero_of_the_shifts": "The blank only adds HfO₂ to HfO₂, which should shift nothing, yet its vacuum step lies 0.26 ± 0.05 V from that of the stack with no layer, for an unknown cause. So the zero of these shifts is unsure by about that much, and those from the blank were mostly more negative than the measured ones.", "threshold_shift_of_all_cells_V": {"mean": -0.97, "standard_error": 0.075, "cells": 127, "mean_from_the_stack_with_no_layer": -0.704}, "r2SCAN": {"vacuum_step_hafnia_less_silica_eV": -0.512, "slab_gap_eV": 3.168, "highest_filled_state_shares": {"Si": 0.04, "O": 0.94, "Hf": 0.0, "Ti": 0.0, "Na": 0.01}, "lowest_empty_state_shares": {"Si": 0.0, "O": 0.21, "Hf": 0.06, "Ti": 0.73, "Na": 0.0}, "threshold_shift_V": -0.45, "largest_force_left_eV_per_angstrom": 0.06, "dopants": {"Na": {"effective_coordination_number": 3.42, "oxygen_bond_angstrom": 2.361, "share_of_its_oxygens_on_Si": 0.71, "share_of_its_oxygens_on_Hf": 0.43}, "Ti": {"effective_coordination_number": 4.25, "oxygen_bond_angstrom": 1.879, "share_of_its_oxygens_on_Si": 0.24, "share_of_its_oxygens_on_Hf": 0.65}}, "Si_O_Si_bridges": 42, "oxygens_on_one_Si": 12, "O_O_bonds": 0}, "structure_from_the_learned_potentials": {"cell_angstrom": [10.5, 10.5, 28.0], "elements": "Si O Si O O Si Si O Si O O O O Si O Si O O O O Si O Si O O Si Si Si O O O O Si O O Si O O O Si O O O Si O Si O O O O O O O Si Si O O O O O O O Si Si Si O Si O O Si O O Hf Hf Hf Hf Hf O O O Hf Hf O Hf Hf O O O O O O Hf O O O O O O Hf Hf O Hf O O O O O O Hf O O O Hf O Hf O Hf Hf O O O O O Hf O Hf O O O O O Hf Hf O Hf Hf O O O O O O O O O Ti Ti O O O Ti Na Na O O Na O O Ti Na O O", "tags": "111100101001000000000101111000010101001010100010101100110001111111110011222122222111221121121212111112121112121222121121221212121221122121112122111111111111111111", "positions_angstrom": [[6.949, 4.747, 8.833], [3.759, 8.742, 14.539], [9.178, 0.995, 13.49], [3.079, 5.19, 15.556], [0.617, 8.298, 5.552], [5.634, 7.336, 8.233], [4.02, 3.963, 9.728], [6.863, 6.361, 8.682], [1.941, 4.777, 14.422], [8.092, 10.269, 7.628], [0.619, 5.64, 5.688], [4.911, 8.138, 9.523], [3.835, 1.949, 5.062], [0.667, 4.243, 6.518], [4.625, 6.351, 7.407], [8.202, 0.136, 6.034], [4.425, 3.103, 7.303], [7.179, 9.641, 5.222], [0.771, 4.534, 8.116], [8.822, 2.155, 8.263], [4.677, 1.736, 8.142], [5.505, 4.312, 9.308], [8.435, 2.931, 6.896], [2.438, 9.132, 9.836], [3.86, 4.338, 11.287], [3.738, 5.701, 12.222], [3.852, 10.07, 13.604], [1.352, 7.004, 6.148], [7.817, 1.752, 5.911], [5.42, 7.312, 5.06], [9.778, 3.491, 6.196], [10.396, 8.36, 9.779], [3.579, 0.453, 5.705], [3.042, 4.935, 8.889], [2.006, 3.444, 6.085], [3.741, 8.518, 10.669], [9.753, 10.49, 5.554], [1.272, 7.04, 7.782], [3.573, 7.095, 11.409], [5.799, 8.831, 5.627], [4.064, 9.616, 11.917], [2.869, 7.014, 5.6], [2.489, 0.452, 13.864], [7.788, 0.97, 8.677], [6.238, 1.427, 8.466], [0.658, 9.84, 6.05], [7.862, 4.092, 9.965], [2.009, 0.063, 5.495], [9.529, 5.803, 10.633], [0.725, 9.852, 7.659], [8.267, 0.738, 10.211], [10.068, 0.644, 12.155], [3.978, 0.544, 7.283], [3.627, 3.347, 5.908], [0.07, 7.082, 10.852], [0.476, 0.504, 9.843], [5.976, 8.555, 7.22], [4.214, 4.76, 5.309], [7.401, 4.099, 7.419], [2.372, 5.412, 13.007], [10.5, 7.63, 12.312], [3.949, 2.289, 9.544], [9.084, 4.273, 10.999], [1.634, 5.74, 8.783], [9.798, 1.245, 10.669], [5.156, 0.511, 13.993], [0.914, 9.52, 9.263], [8.643, 4.247, 12.516], [4.566, 9.791, 5.144], [4.319, 6.324, 5.804], [10.015, 2.881, 10.749], [1.383, 6.282, 10.255], [6.826, 4.262, 21.408], [9.413, 2.509, 22.506], [4.163, 9.512, 22.499], [8.119, 3.365, 14.25], [9.415, 9.509, 22.504], [8.266, 0.763, 22.932], [5.417, 6.01, 20.923], [2.695, 6.011, 21.119], [1.579, 4.262, 21.41], [9.533, 5.931, 15.875], [7.435, 9.913, 16.961], [4.882, 2.361, 18.952], [9.412, 6.008, 22.506], [5.457, 4.265, 22.882], [4.024, 4.19, 18.712], [6.603, 4.087, 19.32], [0.207, 7.764, 22.872], [8.86, 4.046, 16.144], [0.718, 5.917, 17.175], [1.58, 7.762, 21.402], [7.763, 1.631, 13.032], [8.265, 4.262, 22.934], [9.26, 10.227, 14.469], [0.206, 4.258, 22.88], [1.124, 7.681, 19.298], [4.952, 9.344, 17.259], [10.268, 6.002, 18.931], [9.149, 0.336, 16.428], [8.687, 7.655, 15.441], [6.828, 7.757, 21.404], [1.355, 4.438, 19.286], [2.692, 2.514, 21.122], [5.904, 3.355, 14.611], [4.053, 0.541, 19.028], [9.84, 9.328, 17.608], [0.168, 2.504, 20.924], [0.391, 2.602, 18.662], [7.947, 6.008, 21.112], [6.367, 7.734, 18.989], [5.414, 2.52, 20.923], [6.83, 0.762, 21.404], [2.692, 9.513, 21.111], [7.386, 8.002, 16.935], [5.456, 0.764, 22.871], [1.088, 9.484, 18.335], [5.472, 5.804, 18.688], [8.266, 7.755, 22.932], [3.881, 6.585, 17.676], [7.942, 2.514, 21.118], [3.016, 7.766, 22.929], [4.987, 5.805, 13.219], [4.163, 2.514, 22.509], [9.179, 1.816, 17.896], [1.577, 0.762, 21.405], [3.854, 1.61, 16.069], [3.016, 0.76, 22.93], [9.369, 4.139, 18.835], [0.165, 9.513, 20.919], [5.457, 7.762, 22.875], [5.763, 5.484, 15.035], [2.512, 4.957, 17.53], [3.016, 4.265, 22.939], [4.164, 6.012, 22.508], [7.779, 3.357, 17.67], [5.415, 9.508, 20.916], [1.262, 0.842, 19.254], [0.847, 0.678, 16.435], [7.642, 5.457, 14.534], [0.172, 6.007, 20.925], [6.544, 0.794, 19.313], [0.206, 0.757, 22.878], [7.939, 9.509, 21.122], [6.378, 5.097, 17.044], [3.923, 8.222, 16.362], [5.672, 1.737, 15.422], [5.789, 7.35, 15.815], [0.458, 5.384, 14.632], [2.332, 8.792, 16.948], [2.132, 1.686, 15.57], [0.752, 9.093, 13.799], [1.474, 2.129, 12.496], [1.983, 3.152, 14.381], [7.596, 1.774, 15.714], [8.484, 7.09, 13.117], [9.861, 2.255, 14.264], [1.713, 3.076, 17.134], [5.452, 9.896, 18.953], [5.989, 1.113, 11.873], [8.733, 6.605, 17.805], [5.923, 2.405, 17.314]]}, "structure_after_r2SCAN": {"cell_angstrom": [10.5, 10.5, 28.0], "elements": "Si O Si O O Si Si O Si O O O O Si O Si O O O O Si O Si O O Si Si Si O O O O Si O O Si O O O Si O O O Si O Si O O O O O O O Si Si O O O O O O O Si Si Si O Si O O Si O O Hf Hf Hf Hf Hf O O O Hf Hf O Hf Hf O O O O O O Hf O O O O O O Hf Hf O Hf O O O O O O Hf O O O Hf O Hf O Hf Hf O O O O O Hf O Hf O O O O O Hf Hf O Hf Hf O O O O O O O O O Ti Ti O O O Ti Na Na O O Na O O Ti Na O O", "tags": "111100101001000000000101111000010101001010100010101100110001111111110011222122222111221121121212111112121112121222121121221212121221122121112122111111111111111111", "positions_angstrom": [[6.934, 4.741, 8.84], [3.483, 8.422, 14.426], [9.062, 0.735, 13.391], [2.641, 4.85, 15.423], [0.617, 8.298, 5.552], [5.634, 7.336, 8.233], [3.988, 3.936, 9.701], [6.863, 6.361, 8.682], [1.561, 4.485, 14.23], [8.092, 10.269, 7.628], [0.619, 5.64, 5.688], [4.887, 8.087, 9.531], [3.835, 1.949, 5.062], [0.667, 4.243, 6.518], [4.625, 6.351, 7.407], [8.202, 0.136, 6.034], [4.425, 3.103, 7.303], [7.179, 9.641, 5.222], [0.771, 4.534, 8.116], [8.822, 2.155, 8.263], [4.677, 1.736, 8.142], [5.493, 4.304, 9.345], [8.435, 2.931, 6.896], [2.392, 9.03, 9.78], [3.706, 4.216, 11.253], [3.475, 5.561, 12.181], [3.615, 9.793, 13.571], [1.352, 7.004, 6.148], [7.817, 1.752, 5.911], [5.42, 7.312, 5.06], [9.778, 3.491, 6.196], [10.344, 8.319, 9.778], [3.579, 0.453, 5.705], [3.047, 4.956, 8.863], [2.006, 3.444, 6.085], [3.65, 8.375, 10.632], [9.753, 10.49, 5.554], [1.272, 7.04, 7.782], [3.446, 6.936, 11.316], [5.799, 8.831, 5.627], [3.966, 9.429, 11.893], [2.869, 7.014, 5.6], [2.258, 0.167, 13.774], [7.788, 0.97, 8.677], [6.238, 1.427, 8.466], [0.658, 9.84, 6.05], [7.884, 4.123, 9.949], [2.009, 0.063, 5.495], [9.47, 5.788, 10.864], [0.725, 9.852, 7.659], [8.31, 0.685, 10.181], [10.113, 0.702, 12.148], [3.978, 0.544, 7.283], [3.627, 3.347, 5.908], [0.044, 7.066, 10.897], [0.511, 0.468, 9.855], [5.976, 8.555, 7.22], [4.214, 4.76, 5.309], [7.401, 4.099, 7.419], [2.066, 5.218, 12.873], [10.579, 7.668, 12.332], [3.904, 2.266, 9.508], [9.075, 4.199, 11.032], [1.625, 5.735, 8.774], [9.822, 1.242, 10.651], [4.914, 0.214, 13.982], [0.874, 9.471, 9.258], [8.604, 3.941, 12.516], [4.566, 9.791, 5.144], [4.319, 6.324, 5.804], [10.041, 2.873, 10.64], [1.285, 6.217, 10.236], [6.361, 3.922, 21.279], [8.948, 2.169, 22.378], [3.698, 9.171, 22.371], [7.815, 3.057, 14.152], [8.95, 9.168, 22.375], [7.802, 0.422, 22.803], [4.952, 5.67, 20.795], [2.23, 5.671, 20.99], [1.114, 3.922, 21.282], [9.184, 5.626, 15.744], [7.045, 9.684, 16.611], [4.485, 2.056, 18.807], [8.948, 5.667, 22.377], [4.992, 3.924, 22.754], [3.632, 3.857, 18.535], [6.164, 3.76, 19.205], [-0.258, 7.424, 22.744], [8.481, 3.752, 16.038], [0.35, 5.572, 17.034], [1.115, 7.422, 21.274], [7.68, 1.385, 12.846], [7.8, 3.922, 22.806], [9.003, 9.858, 14.207], [-0.259, 3.917, 22.752], [0.663, 7.392, 19.13], [4.482, 9.06, 17.163], [9.913, 5.688, 18.796], [8.775, 0.104, 16.155], [8.395, 7.374, 15.328], [6.364, 7.416, 21.276], [0.952, 4.099, 19.144], [2.227, 2.174, 20.994], [5.618, 3.128, 14.491], [3.574, 0.28, 18.924], [9.347, 9.024, 17.417], [-0.297, 2.164, 20.796], [-0.042, 2.268, 18.547], [7.482, 5.668, 20.984], [5.981, 7.408, 18.878], [4.949, 2.18, 20.795], [6.365, 0.422, 21.276], [2.227, 9.172, 20.983], [7.159, 7.798, 16.846], [4.991, 0.423, 22.743], [0.635, 9.182, 18.073], [5.093, 5.51, 18.538], [7.801, 7.414, 22.803], [3.488, 6.252, 17.546], [7.477, 2.173, 20.989], [2.551, 7.425, 22.801], [4.665, 5.673, 13.231], [3.698, 2.173, 22.38], [8.795, 1.518, 17.688], [1.112, 0.421, 21.276], [3.445, 1.427, 15.952], [2.551, 0.42, 22.802], [8.958, 3.81, 18.759], [-0.3, 9.173, 20.79], [4.992, 7.422, 22.747], [5.542, 5.241, 14.945], [2.119, 4.6, 17.364], [2.551, 3.925, 22.811], [3.7, 5.672, 22.38], [7.412, 3.114, 17.594], [4.95, 9.167, 20.788], [0.789, 0.485, 19.099], [0.555, 0.224, 16.282], [7.382, 5.191, 14.38], [-0.293, 5.667, 20.797], [6.085, 0.417, 19.17], [-0.259, 0.416, 22.75], [7.474, 9.169, 20.994], [6.02, 4.725, 16.931], [3.559, 7.865, 16.255], [5.331, 1.511, 15.346], [5.515, 7.054, 15.842], [0.081, 5.103, 14.446], [1.896, 8.356, 16.728], [1.732, 1.433, 15.444], [0.695, 8.805, 14.16], [1.846, 1.772, 12.174], [1.596, 2.859, 14.133], [7.194, 1.454, 15.488], [8.526, 6.935, 13.048], [9.517, 1.818, 14.527], [1.244, 2.734, 16.964], [4.922, 9.581, 18.869], [6.034, 0.286, 11.982], [8.378, 6.264, 17.679], [5.605, 2.057, 17.213]]}, "run_times": ["melt and quench of 2 cells with the learned potential PET-MAD, 64 runs (162 atoms): 1,758 to 5,861 s each on 4 vCPUs (AMD EPYC, Intel Xeon).", "r²SCAN relaxation, 127 runs (162 atoms): 90 to 885 s each on 16 vCPUs (AMD EPYC, Intel Xeon).", "HSE06 single point, 4 runs (162 atoms): 445 to 780 s each on 16 vCPUs (AMD EPYC, Intel Xeon)."]}